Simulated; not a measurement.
{"formula": "ScIn(BO3)2", "space_group": "R-3", "property": "point defect", "of": {"defect": "Tb on In's site"}, "method": {"name": "HSE06 supercell at one k-point, with the atoms held where r²SCAN left them after a search in PBEsol, and corrected for its size, with the 4f electrons of Tb held in the core, as many as Tb³⁺ has", "program": "VASP 6.6.1, with our DFT code for the band gap and the permittivities, and pydefect 0.10.1 for the correction", "known_error": "This sort of defect wasn't checked systematically, but donors' levels deeper than 0.1 eV were 0.3 eV from measured ones on average, and anion vacancies' 0.5 eV; any level at which the 4f shell of Tb gains or loses an electron is missing, and so is any charge that needs one."}, "notes": ["Charges from +2 to −2 were calculated, in a supercell of 80 atoms whose images lie 9.6 Å apart. There, at one mean-value k-point, away from Γ, VASP relaxed 15 defect structures with PBEsol, and then, with r²SCAN, the best at each charge that the defect held. A relaxation stops, often at its first step in the second functional, once it is predicted to gain under 4 meV more in the first or 8 meV in the second, and that gain is counted. One that runs out of steps may have up to 50 meV left. The size correction (after Kumagai and Oba) uses a static permittivity of 10.4 to 10.9 by axis.", "An electron that might trap itself beside it wasn't sought.", "The remaining notes are on the crystal's structure and ground state.", "The gap in r²SCAN is typically 20 to 30% too narrow, by our tests."], "caution": "Some of these results are doubtful; see the notes after them.", "structure": {"cell": {"a": 4.804, "c": 15.387}, "sites": [["Sc", "3a", 0, 0, 0], ["In", "3b", 0, 0, 0.5], ["B", "6c", 0, 0, 0.2503], ["O", "18f", 0.0084, 0.2907, 0.7493]], "relaxed_in": "r²SCAN", "starting_structure": "a calculated one, made by putting other elements into a structure from the Materials Project or the Crystallography Open Database and relaxing it with the learned potential PET-OMat"}, "values": {"stable_charges": null, "transition_levels": null}, "ground_state": {"method": "r²SCAN", "program": "our DFT code", "energy_above_hull_meV_per_atom": 0, "magnetic_order": "none"}, "notes_on_the_results": {"notes": ["VASP then ran HSE06 on four of the defect's structures and on the perfect cell, with the atoms held. Those are the states that were stable in r²SCAN or might become so, and the hybrid hasn't tested any other charge. The valence-band top is the perfect cell's highest level, moved by r²SCAN's step from its k-point to the true top, and the gap of 6.0 eV is HSE06's by our DFT code.", "Its levels in HSE06 aren't settled, since the study in r²SCAN, with self-interaction taken out, traps a hole on it, and the hybrid binds it less than that study does, and by under 0.6 eV if at all, on a structure from that study.", "Counting from the valence-band top, the study from r²SCAN's energies, in the same gap, has (+1/0) at 0.56 eV; (0/−2) at 5.58 eV. That study's energy at a charge of +1 isn't plain r²SCAN's, whose self-interaction tends to spread a carrier. The trapped hole's energy is taken from its orbital, as calculated in the same structure without that carrier. Not all of that study's levels are settled.", "These further numbers aren't settled. By HSE06's own states, at +1, 0, −1 and −2, (+1/0) lies 0.04 eV inside the valence band, and (0/−2) lies 0.44 eV below the conduction-band bottom."]}, "run_times": {"this_property": ["Our DFT code, r²SCAN single point (10 atoms, 100 k-points): 7 s on 4 vCPUs (Intel Xeon Platinum 8488C).", "Our DFT code, HSE06 single point with band energies (10 atoms, 4×4×4 k-mesh, bands at 1 k-point): 16 s on 16 vCPUs (AMD EPYC).", "Our DFT code, r²SCAN single point with band energies (10 atoms, 196 k-points, bands at 4 k-points): 6 s on 4 vCPUs (Intel Xeon).", "Our DFT code, r²SCAN DFPT Γ-point phonons, permittivity and Born charges with their ground state (10 atoms, 100 k-points, further k-points of its own for the field's response): 15 s on 16 vCPUs (AMD EPYC).", "pydefect, finite-size charge corrections, 20 runs: 1 to 4 s each on 4 vCPUs (AMD EPYC), summing to 49 s.", "Its runs, timed or not, include those on the perfect crystal, and the semilocal search for the defect's structures."]}}